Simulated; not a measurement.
{"reaction": "BH2(NiPr2) → BH2(NHiPr) + propene", "what": "Loss of an alkene from NiPr2 in (diisopropylamino)borane, in the gas", "ligands": {"NiPr2": "diisopropylamido", "NHiPr": "isopropylamido"}, "about": "Each species is calculated as one uncharged molecule in vacuum, in its lowest form found, whatever its form in a real solid, liquid or vapour. Molecules are chosen to fill series, and some have never been made.", "series": ["Loss of an alkene from NiPr2 in MH2(NiPr2), in the gas", "Loss of an alkene from X in BH2X, in the gas", "Loss of an alkene from NiPr2 in B(NiPr2)Z2, in the gas"], "method": {"program": "The DFT code, in Gaussian basis sets, with all electrons and scalar relativity (X2C).", "structures": "Shapes, conformers and spins were searched with the learned potential OrbMol-v2. The lowest few of each spin were then relaxed in PBE0-D3(BJ), which also gave the harmonic vibrations. That used x2c-TZVPPall on C and H, and the energies' basis on other atoms.", "energies": "Single points on those structures, each with a search for lower electronic states, in x2c-TZVPPall (quadruple zeta from K on) with added diffuse functions, and with no counterpoise correction. Open shells are unrestricted, and so is a singlet where that lowers it. Each species has the spin that is lowest in ωB97M-V, which is the main method. ωB97M(2) is a double hybrid.", "CCSD(T)": "On restricted Hartree–Fock orbitals, in x2c-TZVPPall, plus MP2's change on going to x2c-QZVPPall with added diffuse functions. Hf to Hg instead have cc-pwCVTZ-PP and cc-pwCVQZ-PP, with core potentials. The valence is correlated, with any shells just under it, and the rest is frozen. It isn't extrapolated to a complete basis.", "thermal_terms": "An ideal gas at 1 bar, of rigid rotors with PBE0-D3(BJ)'s unscaled harmonic vibrations. The entropy of modes under about 100 cm⁻¹ is damped by Grimme's formula. Only one conformer counts, so entropies and free energies of floppy molecules are rough. All the methods share these terms, and the spin–orbit shift.", "charges_and_bond_orders": "Intrinsic charges and spin populations come from the DFT code's own form of intrinsic atomic orbitals, and bond orders are Wiberg–Mayer indices in similar orbitals.", "spin_orbit_coupling": "Only degenerate radicals' first-order lowering is counted, from their PBE0 orbitals, or for a free atom from the DFT code's built-in PBE atom."}, "check_against_measurements": "This kind of step is unchecked, as the check had no such case. On 16 measured enthalpies of reductive elimination (of H2, CH4, SiH4 or a halogen, mostly from groups 13 and 14), ωB97M-V is off by a mean of 11 kJ/mol (3.7%), and passes the marks that were set beforehand.", "check_of_the_search": "Of 139 random reactions that were searched again, with 2.5 times the effort and other random starts, 0 of 263 species and 2 of 32 saddles came out over 4 kJ/mol lower. The largest fall in a barrier was 41 kJ/mol (13%). The reaction enthalpies moved by a mean of 0.1 kJ/mol (0.04%). That leaves out 1 whose repeat hadn't ended.", "products_less_reactants": {"enthalpy_at_298_K_kJ_per_mol": {"ωB97M-V": 68.0, "PBE0-D3(BJ)": 74.9, "r²SCAN-D4": 67.2, "ωB97M(2)": 70.6, "CCSD(T)": 67.9}, "agreement": "The 5 values agree on its sign. They span 8 kJ/mol, or 11% of ωB97M-V's.", "its_parts_kJ_per_mol": {"ωB97M-V electronic energy": 78.0, "spin–orbit shift": 0.0, "PBE0-D3(BJ) zero-point energy": -13.4, "heating to 298 K": 3.4}, "PBE0-D3(BJ)_entropy_at_298_K_J_per_mol_K": 191, "ωB97M-V_Gibbs_energy_at_1_bar_kJ_per_mol": {"298 K": 11, "500 K": -28, "700 K": -67}, "D3(BJ)_dispersion's_part_of_PBE0's_value_kJ_per_mol": 17.8}, "barrier": {"path": "One step, in the reactant's spin, in which a hydrogen moves from the alkyl group's second carbon to the ligand's donor atom, whose bond to that group breaks. No other mechanism was searched, and one may be faster.", "search": "It's the lowest found in 32 tries with the learned potential OrbMol-v2, refined in PBE0-D3(BJ). Only the potential's own saddle, which lies close by, was followed downhill to both sides.", "check_against_measurements": "This kind of step is unchecked, as the check had no such case. A check on 9 measured activation energies (of β-hydride elimination from alkyls of B, Al and Ga, and of the decay of SiH4, Si2H6 and GeH4) missed its marks, as only 5 gave a saddle in PBE0. With ωB97M-V added for such saddles, 9 of the same cases give one, and ωB97M-V is off by a mean of 10 kJ/mol (6.3%), and most on Si2H6, whose saddle lies under its products. Its changes between like molecules are 83% off, and too few are clear for a verdict.", "from_the_separate_reactants_to_the_saddle_without_tunnelling": {"enthalpy_at_298_K_kJ_per_mol": {"ωB97M-V": 345.6, "PBE0-D3(BJ)": 333.8, "r²SCAN-D4": 315.9, "ωB97M(2)": 350.2, "CCSD(T)": 351.7}, "agreement": "The 5 values agree on its sign. They span 36 kJ/mol, or 10% of ωB97M-V's.", "its_parts_kJ_per_mol": {"ωB97M-V electronic energy": 371.0, "spin–orbit shift": 0.0, "PBE0-D3(BJ) zero-point energy": -27.4, "heating to 298 K": 2.1}, "PBE0-D3(BJ)_entropy_at_298_K_J_per_mol_K": 22, "ωB97M-V_Gibbs_energy_at_1_bar_kJ_per_mol": {"298 K": 339, "500 K": 335, "700 K": 331}, "D3(BJ)_dispersion's_part_of_PBE0's_value_kJ_per_mol": 0.6}, "saddle_in_PBE0-D3(BJ)": {"imaginary_wavenumber_cm⁻¹": 1960, "breaking": [{"bond": "C–H", "length_Å": 1.319, "order": 0.42}, {"bond": "N–C", "length_Å": 2.22, "order": 0.27}], "forming": [{"bond": "N–H", "length_Å": 1.482, "order": 0.23}], "moving_hydrogen's_intrinsic_charge_e": 0.34, "centre's_intrinsic_charge_e": -0.06, "atoms_Å": "B 0.000 0.000 0.000; H 0.621 0.524 -0.895; H -0.320 0.665 0.956; C -0.247 -1.434 -2.961; C 0.319 -2.368 -1.965; C 1.675 -2.397 -1.620; N -0.276 -1.354 -0.081; C -1.066 -2.053 0.909; C -2.477 -2.289 0.387; C -0.411 -3.367 1.317; H -1.311 -1.268 -2.815; H -0.092 -1.894 -3.946; H 0.280 -0.481 -2.954; H -0.302 -3.206 -1.674; H 2.097 -3.310 -1.219; H 2.349 -1.690 -2.085; H 1.018 -1.831 -0.625; H -1.146 -1.425 1.808; H -2.954 -1.342 0.130; H -2.458 -2.911 -0.513; H -3.094 -2.796 1.132; H -0.990 -3.864 2.098; H 0.598 -3.195 1.697; H -0.342 -4.057 0.472"}}, "rates": {"method": "Transition-state theory for this one path, with no tunnelling or recrossing. It's capped where the step or its reverse would outrun the collisions of hard spheres 5 Å across. It's the forward rate alone, in the high-pressure limit, so a small molecule at a reactor's pressure can be far slower, and a surface far faster. The rates aren't checked against measurements, and an error of 10 kJ/mol changes one 8-fold at 300 °C. The methods share their entropies, whose error can be tenfold too, and isn't in the spread.", "200 °C": {"log10_of_the_rate_per_s": {"ωB97M-V": -24.1, "PBE0-D3(BJ)": -22.8, "r²SCAN-D4": -20.8, "ωB97M(2)": -24.6, "CCSD(T)": -24.7}, "spread_across_methods_in_powers_of_ten": 4.0, "in_ωB97M-V": {"set_by": "the saddle", "ΔH_kJ_per_mol": 347, "log10_of_the_prefactor_of_exp(−ΔH/RT)_per_s": 14.2}}, "300 °C": {"log10_of_the_rate_per_s": {"ωB97M-V": -17.3, "PBE0-D3(BJ)": -16.2, "r²SCAN-D4": -14.6, "ωB97M(2)": -17.7, "CCSD(T)": -17.9}, "spread_across_methods_in_powers_of_ten": 3.3, "in_ωB97M-V": {"set_by": "the saddle", "ΔH_kJ_per_mol": 348, "log10_of_the_prefactor_of_exp(−ΔH/RT)_per_s": 14.3}}, "400 °C": {"log10_of_the_rate_per_s": {"ωB97M-V": -12.6, "PBE0-D3(BJ)": -11.7, "r²SCAN-D4": -10.3, "ωB97M(2)": -12.9, "CCSD(T)": -13.1}, "spread_across_methods_in_powers_of_ten": 2.8, "in_ωB97M-V": {"set_by": "the saddle", "ΔH_kJ_per_mol": 348, "log10_of_the_prefactor_of_exp(−ΔH/RT)_per_s": 14.4}}}, "species": [{"species": "BH2(NiPr2)", "name": "(diisopropylamino)borane", "formula": "C6H16BN", "spin": "singlet", "starts_relaxed": {"by the learned potential": 32, "by DFT, until clearly higher": 2}, "in_PBE0-D3(BJ)": {"bonds_to_the_centre": [{"ligand": "H", "count": 2, "distances_Å": {"B–H": 1.197}, "bond_order": 0.97, "relaxed_force_constant_N_per_m": 368, "ligand's_intrinsic_charge_e": 0.0}, {"ligand": "NiPr2", "count": 1, "distances_Å": {"B–N": 1.384}, "bond_order": 1.48, "relaxed_force_constant_N_per_m": 685, "ligand's_intrinsic_charge_e": 0.05}], "angles_degrees": {"H–B–H": [121], "H–B–N": [119, 120]}, "centre's_charge_e": {"intrinsic": -0.06, "Bader": 1.97}, "dipole_moment_D": 2.02, "highest_filled_level_eV": -7.23, "orbital_gap_eV": 7.02, "zero_point_energy_kJ_per_mol": 572.6, "entropy_at_298_K_J_per_mol_K": 399, "strongest_harmonic_infrared_bands_[cm⁻¹,km/mol]": [[1241, 78], [2565, 110], [2640, 142], [3050, 70], [3131, 156]], "atoms_Å": "B 0.000 0.000 0.000; H 0.813 0.517 -0.709; H -0.161 0.372 1.127; C -0.987 -0.498 -2.879; C -0.639 -1.560 -1.848; C 0.744 -2.145 -2.089; N -0.773 -1.044 -0.477; C -1.777 -1.698 0.364; C -3.187 -1.517 -0.180; C -1.452 -3.165 0.609; H -1.991 -0.107 -2.711; H -0.943 -0.915 -3.888; H -0.284 0.334 -2.823; H -1.363 -2.371 -1.953; H 0.970 -2.924 -1.360; H 0.807 -2.579 -3.089; H 1.506 -1.369 -2.005; H -1.721 -1.179 1.323; H -3.418 -0.459 -0.310; H -3.320 -2.017 -1.143; H -3.914 -1.946 0.512; H -2.173 -3.598 1.304; H -0.455 -3.272 1.038; H -1.493 -3.751 -0.311"}}, {"species": "BH2(NHiPr)", "name": "(isopropylamino)borane", "formula": "C3H10BN", "spin": "singlet", "starts_relaxed": {"by the learned potential": 32, "by DFT, until clearly higher": 1}, "in_PBE0-D3(BJ)": {"bonds_to_the_centre": [{"ligand": "H", "count": 2, "distances_Å": {"B–H": 1.196}, "bond_order": 0.98, "relaxed_force_constant_N_per_m": 370, "ligand's_intrinsic_charge_e": 0.01}, {"ligand": "NHiPr", "count": 1, "distances_Å": {"B–N": 1.382}, "bond_order": 1.49, "relaxed_force_constant_N_per_m": 698, "ligand's_intrinsic_charge_e": 0.02}], "angles_degrees": {"H–B–H": [122], "H–B–N": [119]}, "centre's_charge_e": {"intrinsic": -0.03, "Bader": 1.98}, "dipole_moment_D": 2.09, "highest_filled_level_eV": -7.83, "orbital_gap_eV": 7.63, "zero_point_energy_kJ_per_mol": 349.9, "entropy_at_298_K_J_per_mol_K": 326, "strongest_harmonic_infrared_bands_[cm⁻¹,km/mol]": [[805, 56], [1538, 110], [2564, 116], [2647, 154], [3121, 52]], "atoms_Å": "B 0.000 0.000 0.000; H -0.766 -0.905 -0.159; H -0.036 0.705 0.968; C 3.367 0.680 -0.949; C 1.971 1.284 -0.959; C 1.782 2.228 -2.136; N 0.959 0.242 -0.965; H 4.129 1.461 -0.914; H 3.501 0.026 -0.086; H 3.538 0.089 -1.853; H 1.821 1.841 -0.031; H 2.524 3.028 -2.116; H 1.897 1.691 -3.082; H 0.788 2.675 -2.118; H 0.998 -0.346 -1.785"}}, {"species": "propene", "name": "propene", "formula": "C3H6", "smiles": "C=CC", "spin": "singlet"}], "run_times": ["search over shapes, conformers and spins, with the learned potential OrbMol-v2, 3 runs (9 to 24 atoms): 18 to 113 s each on 4 vCPUs (AMD EPYC).", "PBE0-D3(BJ) relaxations and vibrations, in the DFT code (24 atoms): 116 s on 8 vCPUs (AMD EPYC).", "single points in four functionals, with PBE0's charges and bond orders, in the DFT code, 2 runs (24 atoms): 138 to 159 s each on 8 vCPUs (AMD EPYC, Intel Xeon).", "PBE0-D3(BJ) relaxations and vibrations, in the DFT code, 2 runs (9 to 15 atoms): 12 to 64 s each on 4 vCPUs (AMD EPYC).", "single points in four functionals, with PBE0's charges and bond orders, in the DFT code, 2 runs (9 to 15 atoms): 27 to 62 s each on 4 vCPUs (AMD EPYC).", "CCSD(T) in a triple-zeta basis, and MP2 in a quadruple-zeta one, in the DFT code, 2 runs (24 atoms): 274 to 402 s each on 32 vCPUs (AMD EPYC).", "CCSD(T) in a triple-zeta basis, and MP2 in a quadruple-zeta one, in the DFT code (15 atoms): 28 s on 16 vCPUs (AMD EPYC).", "CCSD(T) in a triple-zeta basis, and MP2 in a quadruple-zeta one, in the DFT code (9 atoms): 7 s on 8 vCPUs (AMD EPYC).", "search for the saddle point, with the learned potential OrbMol-v2 (24 atoms): 752 s on 4 vCPUs (AMD EPYC).", "PBE0-D3(BJ) saddle search and vibrations, in the DFT code (24 atoms): 95 s on 8 vCPUs (AMD EPYC)."]}